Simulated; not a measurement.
{"formula": "ErNi2Si2", "space_group": "I4/mmm", "property": "Bader charges", "method": {"name": "r²SCAN, with Bader's analysis of the density", "program": "our DFT code", "known_error": "In our tests on ten compounds of lanthanides with 4f in the core, our DFT code's charge on the lanthanide was 0.03 to 0.08 e higher than VASP's, and no other element's differed by more."}, "notes": ["A Bader charge is not an oxidation state: in a salt it's usually smaller, and in an alloy it also counts how the atoms share the space.", "Our own script averages the atoms' charges, and gives any maximum of the density on a bond between two like atoms of a non-metal or metalloid to those atoms.", "Electrons between the atoms, as in an electride, count as an atom's unless the density has a maximum there.", "The remaining notes are on the crystal's structure and ground state.", "Er is calculated as trivalent, with its 4f electrons held in the core, so their moment and levels are left out. Its PAW file is pslibrary's, regenerated with an added f projector that was set by agreement with VASP."], "values": {"mean_charges_e": {"Er": 1.66, "Ni": -0.62, "Si": -0.21}, "mean_basin_volumes_Å3": {"Er": 14.7, "Ni": 13.7, "Si": 15.2}}, "structure": {"cell": {"a": 3.918, "c": 9.45}, "sites": [["Er", "2a", 0, 0, 0], ["Ni", "4d", 0, 0.5, 0.25], ["Si", "4e", 0, 0, 0.3732]], "relaxed_in": "r²SCAN", "starting_structure": "a measured one from the Crystallography Open Database"}, "ground_state": {"method": "r²SCAN", "program": "our DFT code", "energy_above_hull_meV_per_atom": 0, "magnetic_order_without_4f_moments": "none"}, "run_times": {"this_property": ["Our DFT code, r²SCAN single point with Bader charges (5 atoms, 1,200 k-points): 13 s on 4 vCPUs (AMD EPYC)."]}}